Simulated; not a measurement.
{"material": "amorphous Hf₅₂La₃₉Mg₉ oxynitride with 35% N", "family": "amorphous high-κ oxides", "design": {"base": "Hf", "second": "Mg", "second_percent": 9, "third": "La", "third_percent": 39, "fourth": null, "fourth_percent": 0, "nitrogen": 35}, "nominal_atomic_percent": {"Hf": 21.14, "La": 15.86, "Mg": 3.66, "N": 20.77, "O": 38.57}, "method": "One cell of this glass, which learned potentials quenched from the melt and DFT then relaxed. One cell's values scatter about the glass's. Springs kept the hot anions from pairing. So fast a quench leaves more disorder than a real glass has, and the composition may really crystallise or unmix. VASP then calculated the cells in r²SCAN+rVV10 at one k-point, without spin. A cell counts as relaxed if no force is over 0.15 eV/Å. A learned potential proposes how the ions follow a strain or a field, and directions in which it slides are pinned. That can leave one cell's modulus a fifth too high. The moduli are Voigt's averages, an upper bound. Neighbours are counted within 1.32 times the cation's usual distance to its three nearest anions, and their means are over the cations. The mean bond length averages each kind of bond's median. The formation energy is from the elements' crystals and molecules, whose runs had their own cutoff and k-meshes, with no correction. The electrons' responses are plain r²SCAN's. The spectrum is of independent electrons on a finer mesh, with the empty bands raised by HSE06's shift. Tauc's line is fitted where α is 30,000 to 200,000 per cm, and no gap is given where it ends well below the cells' lowest transitions. The index is at 633 nm, from ε∞ in a finite field, with that spectrum's dispersion.", "check_against_measurements": {"summary": "Against measurements on dense films and bulk glasses of oxides and oxynitrides, this method's mean error, and its root-mean-square error in a change, were: density 1% low and 5% (45 cases); Young's modulus 18% low and 21% (29 cases); index 1% high and 3% (34 cases); dielectric constant κ 3% low and 37% (76 cases); Tauc gap 13% low and 23% (31 cases, and 1 with no value). Over amorphous materials of all sorts, they were 1% high and 2% for 50 bond lengths, and 1% high and 13% for 53 coordination numbers. No formation energy or thermal conductivity was compared.", "properties": {"density": {"bar": "met", "least_change_taken_as_resolved": "12%"}, "Young's modulus": {"bar": "missed, with an error in a change of 21% (23% among films), against a bar of 11% and 64% for predicting no change", "least_change_taken_as_resolved": "26%"}, "refractive index": {"bar": "missed, with an error in a change of 4.1% among films, against a bar of 3.5% and 19% for predicting no change", "least_change_taken_as_resolved": "7%"}, "dielectric constant κ": {"bar": "missed, with an error in a change of 37% (45% among films), against a bar of 15% and 90% for predicting no change", "least_change_taken_as_resolved": "57%"}, "Tauc gap": {"bar": "missed, with an error in a change of 23%, against a bar of 9% and 39% for predicting no change", "least_change_taken_as_resolved": "26%"}, "mean bond length": {"bar": "missed, with an error in a change of 2.7% among films, against a bar of 2% and 22% for predicting no change", "least_change_taken_as_resolved": "4%"}, "mean coordination number": {"bar": "missed, with an error in a change of 13% (15% among films), against a bar of 10% and 69% for predicting no change", "least_change_taken_as_resolved": "17%"}}}, "known_limit": "In the comparison with measurements, five of nine films with much La or Zr had a calculated κ of 1.6 to 1.8 times the measured one, though two of LaLuO₃ had a third too little. So a rise in κ that comes from adding either may not be real.", "atoms_in_the_cell": {"Hf": 20, "La": 16, "Mg": 4, "N": 20, "O": 38}, "density_g_per_cm3": 7.484, "youngs_modulus_gpa": 99.717, "mean_coordination": 5.6, "mean_bond_length_angstrom": 2.266, "formation_energy_ev_per_atom": -2.899, "static_dielectric_constant": 21.661, "refractive_index": 2.246, "tauc_gap_ev": 3.48, "bulk_modulus_gpa": 91.949, "shear_modulus_gpa": 37.793, "electronic_dielectric_constant": 4.784, "hse06_gap_between_levels_at_gamma_ev": 3.476, "failures": [], "structure_from_the_learned_potential": {"cubic_cell_side_angstrom": 11.525, "positions_angstrom": {"Hf": [[0.419, 1.879, 2.251], [4.957, 5.477, 7.791], [3.1, 1.895, 10.994], [8.207, 5.769, 5.052], [2.217, 4.912, 5.065], [2.611, 9.824, 10.608], [7.184, 7.525, 7.584], [11.131, 0.964, 7.54], [0.795, 9.639, 7.478], [8.665, 2.309, 6.387], [2.154, 1.331, 5.351], [9.397, 11.287, 1.444], [2.97, 7.657, 7.715], [8.38, 2.502, 3.227], [9.095, 2.506, 0.134], [2.935, 2.518, 8.008], [11.19, 11.01, 4.266], [0.797, 7.805, 4.839], [11.478, 0.645, 10.648], [10.877, 6.643, 7.358]], "La": [[5.522, 3.306, 5.342], [8.622, 10.729, 9.015], [4.226, 2.304, 2.539], [10.834, 5.355, 2.407], [0.489, 4.188, 10.179], [3.195, 10.251, 3.76], [2.843, 6.875, 1.514], [6.027, 11.294, 0.444], [6.896, 10.88, 4.234], [5.558, 7.539, 10.294], [4.667, 10.689, 7.74], [6.926, 5.143, 1.445], [8.526, 8.169, 2.407], [6.161, 2.487, 9.343], [10.918, 7.548, 10.877], [5.07, 7.548, 4.964]], "Mg": [[0.454, 9.626, 1.537], [11.097, 3.866, 5.405], [8.436, 4.909, 8.735], [9.28, 8.563, 5.393]], "N": [[0.584, 11.423, 6.111], [2.278, 8.592, 5.946], [4.673, 3.438, 7.607], [10.038, 1.074, 3.064], [6.595, 5.875, 8.885], [9.178, 0.494, 7.11], [0.663, 9.393, 3.513], [8.973, 3.872, 4.749], [11.144, 2.584, 0.139], [0.39, 5.754, 5.875], [10.986, 8.528, 6.355], [9.375, 0.49, 11.006], [2.733, 9.529, 8.607], [1.866, 3.139, 6.185], [7.526, 8.674, 9.155], [1.555, 8.562, 0.231], [8.863, 6.377, 6.918], [1.398, 0.664, 3.531], [11.283, 10.836, 8.94], [5.042, 7.9, 7.439]], "O": [[10.525, 2.847, 6.93], [3.639, 6.269, 9.128], [5.023, 11.459, 2.489], [3.793, 4.267, 3.933], [10.402, 5.631, 9.203], [7.593, 10.279, 1.862], [9.118, 6.523, 0.977], [0.351, 3.536, 3.494], [3.431, 5.949, 6.261], [4.528, 9.664, 11.074], [3.971, 1.219, 9.297], [11.523, 11.503, 1.107], [3.895, 8.246, 2.992], [6.459, 3.342, 2.92], [9.679, 6.935, 4.074], [1.582, 6.297, 3.498], [7.873, 1.386, 1.44], [6.239, 5.554, 5.94], [7.362, 1.578, 4.867], [5.094, 6.298, 0.704], [9.301, 10.044, 4.081], [7.589, 3.285, 7.638], [2.719, 3.489, 9.887], [5.039, 10.112, 5.281], [0.714, 1.924, 9.087], [10.083, 9.3, 1.002], [2.26, 2.426, 1.263], [0.506, 5.81, 0.438], [7.059, 6.395, 3.366], [8.123, 3.626, 10.393], [9.027, 3.79, 1.779], [4.048, 1.451, 4.661], [7.347, 8.373, 5.554], [4.948, 1.988, 0.209], [6.501, 0.247, 9.273], [2.02, 0.172, 11.002], [0.766, 7.658, 8.548], [3.074, 0.711, 7.032]]}}, "structure_relaxed_by_dft": {"cubic_cell_side_angstrom": 11.457, "positions_angstrom": {"Hf": [[0.454, 1.925, 2.257], [4.924, 5.418, 7.725], [3.067, 1.944, 10.951], [8.178, 5.787, 5.046], [2.173, 4.835, 4.983], [2.533, 9.83, 10.469], [7.145, 7.461, 7.56], [11.15, 0.986, 7.522], [0.821, 9.594, 7.401], [8.648, 2.3, 6.41], [2.23, 1.287, 5.326], [9.308, 11.198, 1.522], [2.904, 7.555, 7.613], [8.341, 2.51, 3.276], [9.032, 2.488, 0.201], [2.94, 2.463, 7.98], [11.136, 11.009, 4.22], [0.699, 7.734, 4.776], [11.409, 0.657, 10.643], [10.781, 6.621, 7.335]], "La": [[5.509, 3.284, 5.308], [8.616, 10.662, 8.991], [4.197, 2.253, 2.52], [10.767, 5.321, 2.375], [0.497, 4.204, 10.106], [3.093, 10.102, 3.747], [2.787, 6.796, 1.441], [5.977, 11.229, 0.3], [6.652, 10.923, 4.02], [5.429, 7.498, 10.209], [4.724, 10.518, 7.708], [6.857, 5.052, 1.37], [8.426, 8.097, 2.334], [6.117, 2.511, 9.348], [10.825, 7.533, 10.802], [5.062, 7.442, 4.872]], "Mg": [[0.446, 9.585, 1.505], [11.007, 3.868, 5.412], [8.386, 4.898, 8.728], [9.215, 8.65, 5.261]], "N": [[0.625, 11.374, 6.052], [2.209, 8.526, 5.85], [4.688, 3.378, 7.576], [10.018, 1.138, 3.078], [6.526, 5.84, 8.865], [9.215, 0.483, 7.094], [0.631, 9.352, 3.48], [8.938, 3.871, 4.78], [11.069, 2.609, 0.161], [0.398, 5.715, 5.9], [10.861, 8.501, 6.322], [9.31, 0.49, 10.989], [2.734, 9.449, 8.483], [1.895, 3.074, 6.169], [7.408, 8.663, 9.115], [1.553, 8.536, 0.187], [8.794, 6.24, 6.954], [1.451, 0.673, 3.487], [11.311, 10.782, 8.937], [5.0, 7.827, 7.374]], "O": [[10.501, 2.863, 6.964], [3.585, 6.211, 9.044], [4.931, 11.36, 2.395], [3.756, 4.212, 3.876], [10.327, 5.635, 9.212], [7.465, 10.152, 1.706], [9.101, 6.474, 0.933], [0.431, 3.55, 3.552], [3.416, 5.883, 6.176], [4.448, 9.66, 10.9], [3.93, 1.168, 9.296], [11.427, 11.455, 1.164], [3.858, 8.145, 2.942], [6.414, 3.297, 2.913], [9.687, 6.947, 4.038], [1.516, 6.246, 3.467], [7.818, 1.331, 1.541], [6.227, 5.498, 5.922], [7.334, 1.568, 4.905], [5.017, 6.215, 0.668], [9.204, 10.068, 3.869], [7.59, 3.25, 7.688], [2.746, 3.52, 9.808], [5.027, 9.97, 5.205], [0.779, 1.929, 9.09], [10.015, 9.243, 0.957], [2.241, 2.553, 1.259], [0.551, 5.794, 0.441], [7.022, 6.328, 3.313], [8.016, 3.652, 10.46], [8.97, 3.784, 1.819], [4.159, 1.365, 4.661], [7.362, 8.161, 5.485], [4.933, 2.052, 0.207], [6.496, 0.256, 9.264], [2.009, 0.213, 11.065], [0.77, 7.62, 8.489], [3.094, 0.644, 7.015]]}}, "run_times": ["melt and quench on the learned potential PET-MAD-S 1.6 (with VASP's single points, to correct its pressure), 6 runs (98 to 103 atoms): 8,818 to 9,963 s each on 4 vCPUs (AMD EPYC).", "r²SCAN+rVV10 relaxation in VASP, 6 runs (98 to 103 atoms): 581 to 7,663 s each on 16 vCPUs (AMD EPYC, Intel Xeon).", "r²SCAN response to a field in VASP, 4 runs (98 to 103 atoms): 3,011 to 3,981 s each on 16 vCPUs (AMD EPYC).", "r²SCAN+rVV10 force constants in VASP, 4 runs (98 to 103 atoms): 699 to 2,504 s each on 16 vCPUs (AMD EPYC, Intel Xeon).", "r²SCAN+rVV10 elastic constants in VASP, 6 runs (98 to 103 atoms): 1,733 to 3,106 s each on 16 vCPUs (AMD EPYC, Intel Xeon).", "HSE06 levels in VASP, 4 runs (98 to 103 atoms): 375 to 647 s each on 16 vCPUs (AMD EPYC, Intel Xeon).", "r²SCAN optical spectrum in VASP, 4 runs (98 to 103 atoms): 1,042 to 1,491 s each on 16 vCPUs (AMD EPYC, Intel Xeon)."]}